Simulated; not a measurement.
{"fragment": "SiClCH3", "formula": "SiCH3Cl", "face": "Ru(0001)", "about": "Part of a network of reactions for the thermal atomic layer deposition of Ru on itself. The slab was cut from the crystal at rev-vdW-DF2's lattice (a = 2.711, c = 4.276 Å), and is 6.4 Å thick, with its lowest 50% of atoms held. In rev-vdW-DF2's tests of this slab with Cl, CO and an adatom, a finer k-mesh than the energies' moved an energy of adsorption by up to 0.01 eV (0.5%), a wider cell (where the site was the same) by 0.01 eV (0.6%), and more held layers by 0.07 eV (3.3%), where the percentages are of those energies' mean size.", "method": "Plane-wave PAW DFT. rev-vdW-DF2 made the structures and vibrations, from starts that learned potentials proposed, and r²SCAN+rVV10, optB88-vdW and RPBE are single points on those structures. optB88-vdW is close kin to rev-vdW-DF2, so their agreement shows little, and RPBE has no dispersion, so it binds large fragments too weakly. A star marks what is adsorbed. Each fragment is alone in its cell on a clean face, where a film that grows is crowded and rough. Energies are electronic, with no zero-point energy unless they say so. The slab is Ru64, with its lowest 32 atoms held, in a cell of 1.02 nm² by 25 Å, with a dipole correction. Its k-mesh is 2×2 shifted for structures and 3×3 shifted for energies, which are extrapolated from a Gaussian smearing of 0.2 eV. Each energy had a search for lower electronic states. rev-vdW-DF2's also tested for a magnet, and the other methods have spin only where it found one. Free molecules and solids were relaxed in rev-vdW-DF2 too, in cells and meshes of their own, and each method has one cutoff for them and the slab. Atoms count as bonded within 1.22 times the sum of their covalent radii plus 0.1 Å, and hollows of different stacking aren't told apart. Wavenumbers are with the slab held still, so by the reduced mass the stretch of a bond to one of its atoms is too low, by up to about half where that atom is much the lighter.", "search": "The learned potential PET-MAD relaxed 112 starts, which were made by docking it at random sites. It then tried 64 changes to the lowest. Another learned potential relaxed 144 more starts. DFT relaxed 2 of the proposed structures.", "known_errors": ["Against 9 binding energies of H, O and small molecules on Ru, Rh and Ir, derived from measurements, the mean absolute error was 0.33 eV (29% of the mean size) in rev-vdW-DF2, 0.49 (43%) in r²SCAN+rVV10, 0.33 (29%) in optB88-vdW and 0.29 (25%) in RPBE. In rev-vdW-DF2, all of them were too strong. RPBE's error is mostly that of NH₃ and two alkanes, which it binds too weakly or not at all. In rev-vdW-DF2, 7 differences between them of over 0.2 eV (0.61 on average) were 25% off, and 100% had the right sign. So rev-vdW-DF2 missed our pass mark (0.2 eV and 25%, with differences under 50% off and 85% right in sign). Trends between faces are barely tested. No measured case had a halogen, a precursor or a large ligand, or was on Mo or a compound.", "A random 75 early fragments were searched again, about three times as hard and from another seed. In rev-vdW-DF2 that found a state over 0.1 eV lower (3% of a mean formation energy) in 6 of them, by at most 0.8 eV. The larger ones among them had had about 50 to 65 starts on PET-MAD, where later ones have 112."], "first_starts_that_became_something_else_on_PET-MAD": {"SiCH3* + Cl*": 34}, "formation_energy_eV": {"reaction": "CH4(g) + SiH4(g) + HCl(g) → SiClCH3* + 3 H2(g)", "rev-vdW-DF2": -2.56, "r²SCAN+rVV10": -2.77, "optB88-vdW": -2.49, "RPBE": -1.54, "range": "1.23 eV, 53% of their mean size (0.28 eV without RPBE)", "signs": "agree"}, "in_rev-vdW-DF2": {"bonded": "Si to 3 Ru; Cl to 1 Ru", "bonds_to_the_slab_Å": {"Si5–Ru(s)": [2.36, 2.36, 2.9], "Cl6–Ru(s)": [2.49]}, "own_bonds_Å": {"C1–H2": 1.1, "C1–H3": 1.1, "C1–H4": 1.1, "C1–Si5": 1.88, "Si5–Cl6": 2.28}, "bader_charge_e": 0.23, "bader_charges_e": {"C1": -0.71, "H2": 0.04, "H3": 0.04, "H4": 0.03, "Si5": 1.47, "Cl6": -0.63}, "work_function_eV": {"clean": 5.3, "with_it": 4.89}, "d_band_centre_of_the_bonded_atoms_when_clean_eV": -1.46, "largest_move_of_a_slab_atom_Å": 0.07, "wavenumbers_cm-1": "57 64 87 138 141 192 211 266 315 691 724 761 1212 1388 1390 2940 3025 3030", "poses_and_their_eV_above_it_on_the_structures_mesh": [["Si to 3 Ru; Cl to 1 Ru", 0.0], ["Cl to 1 Ru", 3.13]], "structure_Å": "C1 0.00 0.00 3.63; H2 -0.71 0.62 4.19; H3 0.18 -0.93 4.18; H4 0.95 0.55 3.52; Si5 -0.68 -0.38 1.92; Cl6 -2.58 -1.47 2.54; Ru(s) -2.60 -1.49 0.05; Ru(s) -1.23 0.94 0.04; Ru(s) 0.19 -1.51 0.03"}, "run_times": ["a search for a fragment's poses with the learned potential PET-MAD (70 atoms): 394 s on 16 vCPUs (Intel Xeon).", "relaxations with a learned potential, and not DFT (70 atoms): 18 s on one shared H100.", "rev-vdW-DF2 relaxation of a slab, 3 runs (64 to 70 atoms): 29 to 133 s each on 16 vCPUs (AMD EPYC).", "rev-vdW-DF2 single point on a slab, with a search for lower electronic states, 3 runs (64 to 70 atoms): 18 to 361 s each on 16 vCPUs (AMD EPYC).", "r²SCAN+rVV10 single point on a slab, with a search for lower electronic states, 2 runs (64 to 70 atoms): 115 to 185 s each on 16 vCPUs (AMD EPYC).", "optB88-vdW single point on a slab, with a search for lower electronic states, 2 runs (64 to 70 atoms): 35 to 81 s each on 16 vCPUs (AMD EPYC).", "RPBE single point on a slab, with a search for lower electronic states, 2 runs (64 to 70 atoms): 31 to 48 s each on 16 vCPUs (AMD EPYC).", "rev-vdW-DF2 force constants of an adsorbate by finite differences in the DFT code (70 atoms): 515 s on 16 vCPUs (AMD EPYC)."]}